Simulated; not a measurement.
{"formula": "Ca5Ge3", "space_group": "I4/mcm", "property": "electron–phonon coupling and superconductivity", "method": {"name": "An attempt at harmonic phonons and their coupling to the electrons by linear response in r²SCAN, without spin–orbit coupling, and then at the isotropic Eliashberg equations, with an assumed μ* of 0.13, the conventional value (arXiv:cond-mat/9604124), which we take at the phonons' root mean square energy", "program": "dft"}, "notes": ["The DFT code relaxed the crystal again in r²SCAN, where its volume is the same. Linear response gave its harmonic phonons and their coupling to the electrons, on a mesh that stands for a supercell 15 Å wide. The electrons' smearing of 0.4 eV, with which the phonons were calculated, can hide a weak charge-density wave. For the sums over the Fermi surface, the phonons and their coupling were interpolated onto a much denser mesh."], "caution": "Some of these results are doubtful; see the notes after them.", "structure": {"cell": {"a": 7.694, "c": 14.803}, "sites": [["Ca", "4c", 0, 0, 0], ["Ca", "16l", 0.1794, 0.6794, 0.139], ["Ge", "4a", 0, 0, 0.25], ["Ge", "8h", 0.3825, 0.8825, 0]], "relaxed_in": "r²SCAN", "starting_structure": "a measured one from the Crystallography Open Database"}, "values": {"electron_phonon_coupling_lambda": null, "superconducting_temperature_K": null}, "ground_state": {"method": "r²SCAN", "program": "dft", "energy_above_hull_meV_per_atom": 1, "magnetic_order": "none"}, "notes_on_the_results": {"notes": ["No value is given. It is a semimetal or a poor metal, with a plasma energy of 0.7 eV in r²SCAN, whose few carriers depend too much on the functional and the mesh.", "The run's numbers follow all the same. They may be far off.", "Coupling: λ = 0.16, with 0.16 states per eV per atom at r²SCAN's Fermi level. The density of states is averaged over much less than 0.1 eV, and a mean over that range differs from it. The phonons that couple have a logarithmic mean of 15.4 meV and a root mean square of 18.0 meV, so λ⟨ω²⟩ = 50 meV². That product goes inversely as the mass of the atoms that move, so it weighs light atoms most, and compares the strength of scattering only between crystals of like masses. The highest phonon is 29.6 meV.", "Phonons under 17.1 meV give half of λ. By wavevector, the 24% of the zone that couples most strongly gives half. The three lowest of the 48 branches give 7%. By the atoms that move, Ca gives 0.09 and Ge gives 0.07.", "Transition: the isotropic Eliashberg equations give none down to 0.1 K with an assumed repulsion of μ* = 0.13, or even 0.10.", "The coupling makes the electrons 1 + λ = 1.16 times as heavy, and with that their heat capacity over the temperature is γ = 3.57 mJ/(mol K²) per formula unit. The bands alone give a plasma energy of E = 0.7 eV and a Fermi speed of v = 0.18 × 10⁶ m/s, in the mean over directions. With no isotropic transition, no gap, penetration depth or coherence length is given.", "With an eighth of the points on the mesh for the Fermi surface, λ comes out within 1%. The density of states on the mesh for the Fermi surface is 4% above the converged one, so λ is probably about as much too high. The figure that is given for the states at the Fermi level is the converged one, and not the mesh's. The phonons' own mesh wasn't refined. The phonons were calculated directly at none of the wavevectors that would double the primitive cell, so an instability there could be missed.", "The remaining notes are on the crystal's structure and ground state.", "The ground state's bands, in r²SCAN, touch or overlap only slightly, and that functional can close a real gap."], "on_the_method": {"known_error": "In our tests on 39 superconductors it gave 0.3 to 5.5 times the measured transition temperature, and typically 1.3 times, on 20 its λ was typically 1.5 times the value inferred from experiment, and a few metals that hardly superconduct, or don't, got transitions of up to 12 K. Those runs had passed the checks that this one failed."}}, "run_times": {"this_property": ["r²SCAN single point, 2 runs (16 atoms): 10 s (3×3×3 k-mesh) and 31 s (200 k-points) on 4 vCPUs (AMD EPYC).", "r²SCAN relaxation (16 atoms, 5×5×5 k-mesh, 2 steps): 11 s on 16 vCPUs (AMD EPYC).", "r²SCAN DFPT electron–phonon coupling with its ground state, Boltzmann resistivity and Eliashberg equations (16 atoms, 72 k-points, 9-point q-mesh, 1,944-point fine k- and q-mesh): 50 min on 60 vCPUs (Intel Xeon).", "Together these used 50 vCPU-hours."]}}